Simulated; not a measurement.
{"material": "amorphous Ti₀.₈Al₀.₂O₁.₉ on monolayer MoSe₂", "family": "amorphous insulators on monolayer channels", "design": {"channel": "MoSe2", "host": "Ti", "guest": "Al", "share": 0.2, "nitrogen": 0}, "what": "one cell of amorphous Ti₀.₈Al₀.₂O₁.₉", "formula": "Al8Ti32O76", "method": "Quenched from the melt with the learned potential PET-MAD, which also gave the vibrations, and relaxed with its cell in r²SCAN (our DFT code). The gap with vibrations is from one snapshot, so its difference from the gap at rest is noisy. A gap is at Γ. It passes over one filled level for every 20 anions, and up to as many empty ones that are spread over fewer than ten atoms. The number of empty levels that are passed over is 0 in r²SCAN, 0 in HSE06, and in dielectric-dependent PBE0 0 at rest and 1 in the snapshot. So those four gaps may not all end on the same level. With no empty level passed over in each, and the same filled ones, the gaps would be 3.22, 4.41, 5.10 and 4.82 eV. Our DFT code is version 0.2.0, and VASP is version 6.6.1, in our patched build r10. PET-MAD gives forces in two ways, as the gradient of its energy and by a quicker direct prediction, which needn't agree with it. This cell was quenched with the gradient, and the glasses in the method's own check against measurements with the direct forces. The optical permittivity is from r²SCAN in VASP.", "check_against_measurements": {"summary": "This method failed its check, against 20 barriers for holes by photoemission on MoS₂ and WS₂ of one or more layers. A change of insulator was 1.31 eV off (root mean square), where 0.5 was allowed and predicting no change gives 1.28. The values were 1.0 eV off, and the worst, one each of TiO₂ and ZnO, 2.5 eV. Three changes of channel on silica were 0.95 eV off, against 0.57. Six conduction edges by internal photoemission were from 0.4 eV too low to 1.4 eV too high. These figures are from before hydrogen was tethered to the anions in the melt. The channel's gap, which the barrier for electrons subtracts, is unchecked, as are the density, the permittivity and the bonds.", "properties": {}}, "caveats": ["By our own rule, a cell is partly crystallised if its cations' strongest Bragg peak is over half a perfect crystal's. Glassy ones have 0.15 to 0.4 of it, and some lie between.", "The hybrid's gaps of these glasses can miss those of real films by about 2 eV either way. Silica's is 9.9 eV against a measured 8.9 (Afanas'ev and Stesmans, 2000)."], "quench_ps": 14.7, "partly_crystallised": false, "density_g_cm3": 3.211, "optical_permittivity_zz": 4.148, "gap_ev": {"r2scan": 3.217, "hse06": 4.415, "dielectric_dependent_pbe0": 5.099, "dielectric_dependent_pbe0_with_vibrations": 4.936}, "cations": {"Al": {"anions_around": 4.625, "median_bond_angstrom": 1.81}, "Ti": {"anions_around": 5.344, "median_bond_angstrom": 1.912}}, "largest_force_left_ev_angstrom": 0.047, "structure_from_learned_potential": {"lattice_angstrom": [[11.545, 0.0, 0.0], [0.0, 11.545, 0.0], [0.0, 0.0, 11.545]], "sites_fractional": [["O", 0.4753, 0.755, 0.3353], ["O", 0.0289, 0.5517, 0.5208], ["O", 0.186, 0.1656, 0.3365], ["O", 0.5136, 0.9091, 0.7125], ["Ti", 0.7281, 0.6777, 0.7234], ["Ti", 0.4718, 0.9328, 0.3341], ["Al", 0.9402, 0.9147, 0.5227], ["Ti", 0.211, 0.0534, 0.4355], ["O", 0.3166, 0.3154, 0.5796], ["O", 0.069, 0.5873, 0.2286], ["O", 0.0188, 0.2817, 0.4652], ["Ti", 0.8792, 0.8989, 0.819], ["O", 0.7789, 0.9776, 0.1747], ["O", 0.8688, 0.4761, 0.1509], ["Al", 0.1023, 0.8494, 0.7416], ["Ti", 0.3961, 0.9526, 0.0362], ["Al", 0.1871, 0.5278, 0.5062], ["O", 0.3386, 0.6805, 0.7741], ["O", 0.8646, 0.1626, 0.6138], ["Ti", 0.2372, 0.3956, 0.9737], ["O", 0.0383, 0.3314, 0.2193], ["Ti", 0.015, 0.3098, 0.8489], ["O", 0.6789, 0.5301, 0.7355], ["Ti", 0.7553, 0.1668, 0.8957], ["O", 0.6082, 0.5934, 0.1637], ["O", 0.5511, 0.3105, 0.6406], ["Ti", 0.0188, 0.1729, 0.5686], ["O", 0.5708, 0.0238, 0.2579], ["O", 0.2132, 0.4673, 0.1283], ["O", 0.8518, 0.7184, 0.8284], ["O", 0.4393, 0.6838, 0.0512], ["O", 0.4693, 0.094, 0.0631], ["O", 0.3675, 0.0209, 0.4049], ["Ti", 0.4376, 0.413, 0.5338], ["O", 0.6472, 0.7473, 0.6025], ["O", 0.2368, 0.8925, 0.6906], ["O", 0.4021, 0.7529, 0.5712], ["O", 0.0422, 0.8194, 0.1966], ["O", 0.0576, 0.9283, 0.8649], ["Ti", 0.7114, 0.4884, 0.4421], ["Ti", 0.3742, 0.8274, 0.7111], ["Ti", 0.4831, 0.2485, 0.0236], ["O", 0.3977, 0.858, 0.8969], ["Ti", 0.5894, 0.6223, 0.9892], ["O", 0.2447, 0.7086, 0.2099], ["O", 0.8801, 0.266, 0.9072], ["O", 0.6816, 0.1684, 0.0385], ["O", 0.7487, 0.5851, 0.9997], ["Ti", 0.2337, 0.5394, 0.2678], ["O", 0.0752, 0.3883, 0.9831], ["Ti", 0.5301, 0.1629, 0.7428], ["Ti", 0.6391, 0.0297, 0.1142], ["Ti", 0.9063, 0.9053, 0.1315], ["O", 0.6078, 0.0659, 0.8415], ["O", 0.1955, 0.6509, 0.4103], ["O", 0.2495, 0.3612, 0.8101], ["O", 0.9991, 0.0225, 0.0901], ["O", 0.5175, 0.2815, 0.8691], ["Ti", 0.7685, 0.5825, 0.2], ["Al", 0.4046, 0.7141, 0.2032], ["O", 0.1916, 0.125, 0.5787], ["Ti", 0.567, 0.4208, 0.7742], ["O", 0.3958, 0.5563, 0.2479], ["Ti", 0.02, 0.573, 0.6908], ["O", 0.287, 0.5404, 0.9193], ["O", 0.1855, 0.8958, 0.3889], ["O", 0.4378, 0.4801, 0.7089], ["O", 0.686, 0.446, 0.2954], ["Ti", 0.1055, 0.039, 0.9725], ["O", 0.8465, 0.0432, 0.8675], ["O", 0.8346, 0.7223, 0.1539], ["O", 0.9684, 0.8926, 0.6731], ["Ti", 0.1093, 0.7049, 0.1101], ["Ti", 0.5252, 0.4502, 0.2524], ["O", 0.3752, 0.144, 0.74], ["O", 0.332, 0.2834, 0.0248], ["Al", 0.2968, 0.5184, 0.7614], ["O", 0.345, 0.5266, 0.5048], ["O", 0.5932, 0.9175, 0.0113], ["O", 0.0775, 0.7014, 0.754], ["O", 0.8773, 0.8525, 0.9843], ["Ti", 0.0247, 0.4522, 0.1312], ["Al", 0.9182, 0.6474, 0.4803], ["Ti", 0.3299, 0.7036, 0.9343], ["Al", 0.5938, 0.8956, 0.8509], ["Ti", 0.1212, 0.7716, 0.3452], ["Ti", 0.2511, 0.2358, 0.6915], ["O", 0.7524, 0.3617, 0.5205], ["O", 0.4838, 0.3732, 0.3833], ["O", 0.8592, 0.6404, 0.6218], ["O", 0.0096, 0.621, 0.0145], ["Ti", 0.7272, 0.2329, 0.6114], ["O", 0.0256, 0.0315, 0.479], ["O", 0.4041, 0.8772, 0.1767], ["Ti", 0.6564, 0.9308, 0.5945], ["O", 0.2525, 0.0047, 0.0242], ["O", 0.6114, 0.7312, 0.8666], ["O", 0.5778, 0.5604, 0.4871], ["O", 0.1992, 0.76, 0.9905], ["O", 0.0751, 0.2494, 0.7052], ["Al", 0.1108, 0.2969, 0.3464], ["O", 0.5394, 0.4983, 0.9204], ["O", 0.1816, 0.5233, 0.661], ["O", 0.5244, 0.3479, 0.138], ["O", 0.1072, 0.177, 0.9113], ["Ti", 0.5246, 0.7221, 0.4897], ["O", 0.1893, 0.4275, 0.378], ["O", 0.8141, 0.6012, 0.3783], ["Ti", 0.867, 0.684, 0.9871], ["O", 0.7901, 0.9313, 0.5223], ["O", 0.9803, 0.784, 0.4425], ["O", 0.563, 0.8912, 0.4676], ["O", 0.7298, 0.888, 0.7545], ["O", 0.9791, 0.4557, 0.7824], ["O", 0.7084, 0.2601, 0.7675], ["O", 0.628, 0.0985, 0.6089]]}, "structure_after_r2scan": {"lattice_angstrom": [[11.654, 0.121, 0.302], [0.121, 11.24, 0.033], [0.302, 0.033, 11.709]], "sites_fractional": [["O", 0.4822, 0.7453, 0.33], ["O", 0.0362, 0.5496, 0.5323], ["O", 0.1982, 0.165, 0.3448], ["O", 0.5104, 0.9138, 0.7055], ["Ti", 0.7265, 0.6774, 0.7233], ["Ti", 0.4755, 0.927, 0.3326], ["Al", 0.9444, 0.9127, 0.5295], ["Ti", 0.2117, 0.0479, 0.4411], ["O", 0.3196, 0.3159, 0.5867], ["O", 0.0616, 0.5887, 0.244], ["O", 0.0198, 0.284, 0.4719], ["Ti", 0.8677, 0.8911, 0.816], ["O", 0.7753, 0.9791, 0.1645], ["O", 0.8707, 0.4661, 0.15], ["Al", 0.1026, 0.8581, 0.7426], ["Ti", 0.395, 0.9573, 0.0452], ["Al", 0.1931, 0.5316, 0.5099], ["O", 0.3457, 0.6933, 0.7664], ["O", 0.8658, 0.1595, 0.6255], ["Ti", 0.2352, 0.4074, 0.9688], ["O", 0.0603, 0.3352, 0.2271], ["Ti", 0.0175, 0.3138, 0.8571], ["O", 0.6787, 0.5269, 0.7329], ["Ti", 0.7526, 0.1756, 0.8895], ["O", 0.5928, 0.5899, 0.1556], ["O", 0.5523, 0.3001, 0.6412], ["Ti", 0.0195, 0.1762, 0.5786], ["O", 0.5642, 0.0282, 0.2526], ["O", 0.1985, 0.514, 0.1084], ["O", 0.8417, 0.7135, 0.836], ["O", 0.4359, 0.6831, 0.0479], ["O", 0.4626, 0.1018, 0.0648], ["O", 0.3676, 0.0039, 0.4184], ["Ti", 0.4414, 0.4131, 0.5365], ["O", 0.6447, 0.7408, 0.6013], ["O", 0.2328, 0.8986, 0.678], ["O", 0.4015, 0.7585, 0.5558], ["O", 0.0387, 0.8105, 0.188], ["O", 0.0643, 0.9381, 0.8654], ["Ti", 0.7123, 0.4795, 0.4345], ["Ti", 0.373, 0.8345, 0.6905], ["Ti", 0.4805, 0.2565, 0.0199], ["O", 0.4117, 0.8714, 0.902], ["Ti", 0.5856, 0.6132, 0.9871], ["O", 0.2442, 0.7136, 0.2109], ["O", 0.8811, 0.2636, 0.909], ["O", 0.6709, 0.1751, 0.0273], ["O", 0.7473, 0.5785, 0.0054], ["Ti", 0.2252, 0.5426, 0.2717], ["O", 0.0757, 0.3882, 0.9913], ["Ti", 0.5175, 0.1488, 0.7389], ["Ti", 0.6375, 0.0314, 0.1093], ["Ti", 0.9078, 0.905, 0.1267], ["O", 0.5967, 0.0617, 0.8395], ["O", 0.1962, 0.6505, 0.4047], ["O", 0.247, 0.3669, 0.8112], ["O", 0.9958, 0.0271, 0.0865], ["O", 0.5046, 0.2738, 0.8604], ["Ti", 0.7544, 0.5731, 0.1749], ["Al", 0.4046, 0.7097, 0.2025], ["O", 0.1901, 0.127, 0.583], ["Ti", 0.5685, 0.4123, 0.7714], ["O", 0.3874, 0.5481, 0.2452], ["Ti", 0.0244, 0.58, 0.6988], ["O", 0.2978, 0.5491, 0.9089], ["O", 0.1765, 0.9022, 0.3673], ["O", 0.4434, 0.4812, 0.7061], ["O", 0.6835, 0.4542, 0.2864], ["Ti", 0.1101, 0.0405, 0.9726], ["O", 0.8316, 0.0388, 0.8636], ["O", 0.8236, 0.7174, 0.1499], ["O", 0.9673, 0.895, 0.6789], ["Ti", 0.1213, 0.6908, 0.1036], ["Ti", 0.5217, 0.4458, 0.2533], ["O", 0.3636, 0.1324, 0.7421], ["O", 0.3312, 0.3044, 0.0329], ["Al", 0.3017, 0.5243, 0.7565], ["O", 0.3493, 0.5295, 0.5064], ["O", 0.5945, 0.9173, 0.0131], ["O", 0.0759, 0.7087, 0.7658], ["O", 0.8857, 0.8508, 0.9816], ["Ti", 0.0259, 0.4552, 0.1393], ["Al", 0.9227, 0.6411, 0.4902], ["Ti", 0.3407, 0.7133, 0.9278], ["Al", 0.5765, 0.8944, 0.8522], ["Ti", 0.115, 0.7726, 0.3339], ["Ti", 0.2464, 0.2332, 0.6948], ["O", 0.7523, 0.3457, 0.5083], ["O", 0.4904, 0.3684, 0.3869], ["O", 0.868, 0.6497, 0.634], ["O", 0.0111, 0.6213, 0.0178], ["Ti", 0.7264, 0.2285, 0.6139], ["O", 0.0325, 0.0307, 0.4905], ["O", 0.4048, 0.8767, 0.183], ["Ti", 0.658, 0.9209, 0.5887], ["O", 0.2508, 0.0055, 0.0323], ["O", 0.6016, 0.7247, 0.8666], ["O", 0.5785, 0.5531, 0.4896], ["O", 0.2077, 0.7649, 0.9887], ["O", 0.0728, 0.258, 0.7094], ["Al", 0.1179, 0.2976, 0.3559], ["O", 0.5446, 0.4809, 0.9238], ["O", 0.1874, 0.5342, 0.6635], ["O", 0.526, 0.3404, 0.142], ["O", 0.117, 0.1812, 0.9079], ["Ti", 0.531, 0.7182, 0.4823], ["O", 0.1979, 0.4265, 0.3849], ["O", 0.8179, 0.5911, 0.4028], ["Ti", 0.8698, 0.6821, 0.9882], ["O", 0.7965, 0.9272, 0.5239], ["O", 0.9835, 0.7809, 0.4471], ["O", 0.5762, 0.885, 0.4565], ["O", 0.7235, 0.8772, 0.7524], ["O", 0.9822, 0.4656, 0.7967], ["O", 0.7091, 0.2752, 0.7676], ["O", 0.6324, 0.0914, 0.6107]]}, "run_times": ["r²SCAN and HSE06 on the channel in our DFT code, 2 runs (3 to 12 atoms): 10 to 58 s each on 16 vCPUs (AMD EPYC).", "melt and quench of the film with PET-MAD, 16 runs (128 atoms): 1,087 to 7,118 s each on 4 vCPUs (AMD EPYC, Intel Xeon).", "relaxation of the sheet on the film with PET-MAD and D3, 16 runs (164 atoms): 238 to 1,160 s each on 4 vCPUs (AMD EPYC, Intel Xeon).", "r²SCAN+rVV10 relaxation of the stack in our DFT code, 16 runs (164 atoms): 81 to 197 s each on 16 vCPUs (AMD EPYC, Intel Xeon).", "melt, quench and vibrations of the glass with PET-MAD, on its energy's gradient, 6 runs (116 atoms): 3,878 to 4,154 s each on 4 vCPUs (AMD EPYC).", "r²SCAN relaxation of the glass in our DFT code, 6 runs (116 atoms): 166 to 371 s each on 16 vCPUs (AMD EPYC).", "levels of the glass in our DFT code, once with HSE06 and twice with dielectric-dependent PBE0, 6 runs (116 atoms): 384 to 989 s each on 16 vCPUs (AMD EPYC, Intel Xeon)."]}